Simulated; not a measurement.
{"formula": "Hf", "space_group": "P6_3/mmc", "property": "relaxed structure and ground state", "method": {"name": "HSEsol", "program": "dft", "in_general": "The crystal is relaxed with density functional theory in a plane-wave PAW code, using HSEsol, a hybrid of PBEsol with a quarter of exact exchange at short range, with spin. DFT starts from a learned potential's guess (PET-MAD or PET-OMat) where that lies near the starting structure, and from the starting structure too where the guess goes far. A few collinear magnetic orders are tried wherever a moment survives, and the relaxation keeps the starting symmetry unless such an order lowers it. All this is at 0 K, for perfectly ordered crystals, without zero-point energy, spin–orbit coupling, a Hubbard U or long-range dispersion forces. Here r²SCAN relaxes each crystal first and searches its magnetic orders. HSEsol then relaxes it again on a coarser k-mesh, and its energy is corrected to the usual mesh by the change that r²SCAN shows between the two. In HSE06, where we tested it, that leaves an error of about 2 meV per atom in an insulator, and up to 20 in a metal. Where both functionals give a crystal no moments and a gap of over 0.15 eV, and r²SCAN shows that the coarser mesh displaces its structure, that is corrected in the same way.", "caveats": ["HSEsol keeps HSE06's screening length, which HSE06's authors chose partly by its agreement with 13 solids' measured band gaps."]}, "notes": ["HSEsol began from r²SCAN's result, and ran on a coarser k-mesh. Its energy is corrected to the usual mesh by the change that r²SCAN shows between the two, which in a metal leaves it uncertain by 5 to 20 meV per atom."], "structure": {"cell": {"a": 3.189, "c": 5.024}, "sites": [["Hf", "2c", "1/3", "2/3", 0.25]], "relaxed_in": "HSEsol", "starting_structure": "a measured one from the Crystallography Open Database", "before_relaxation": {"space_group": "P6_3/mmc", "cell": {"a": 3.196, "c": 5.051}, "sites": [["Hf", "2c", "1/3", "2/3", 0.25]]}}, "values": {"volume_Å3_per_atom": 22.12, "density_g_per_cm3": 13.4, "formation_energy_eV_per_atom": 0.0, "band_gap_eV": 0.0, "magnetic_order": "none"}, "measured": ["Measured at an unlisted temperature: a = 3.196 Å and c = 5.051 Å (Russell, Journal of Applied Physics 24, 232, 1953; COD 1539076). The relaxed volume is 1.0% smaller."], "notes_on_the_results": {"notes": ["Relaxed Hf: space group P6_3/mmc, 2 atoms in the primitive cell, 22.12 Å³ per atom, 13.40 g/cm³", "Neighbours: Hf has 12 Hf (6 at 3.11 and 6 at 3.19 Å) [anticuboctahedron].", "Formation energy: 0.000 eV per atom, from hcp Hf (space group P6_3/mmc).", "Magnetism: no moments. No lower state with moments came from a search in r²SCAN.", "r²SCAN had relaxed the crystal to 22.36 Å³ per atom.", "Band gap (HSEsol): none, so it is a metal."]}, "run_times": {"this_calculation": ["r²SCAN single point, 5 runs (2 atoms): from 2 s (1,152 k-points) to 21 s (1,521 k-points, spin-polarised, light settings) on 4 vCPUs (AMD EPYC), summing to 40 s.", "r²SCAN relaxation, 2 runs (2 atoms): 34 s (2,560 k-points, 5 steps) and 43 s (5,733 k-points, 4 steps) on 4 vCPUs.", "HSEsol relaxation (2 atoms, 1,152 k-points, 4 steps): 2.8 min on 16 vCPUs (AMD EPYC).", "Together these used 53 vCPU-minutes."]}}